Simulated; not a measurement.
{"formula": "SrMn4S8", "space_group": "R-3m", "property": "magnetocrystalline anisotropy and orbital moments", "method": {"name": "r²SCAN with spin–orbit coupling, in the projected form, by second variation, summed by tetrahedra, without the spins' canting", "program": "dft", "known_error": "On 20 ferromagnetic metals in our tests, given their measured structures and orders, it had the measured easy direction for 16 and the anisotropy constant within a factor of two for 10, but another order can reverse its sign. r²SCAN has no unique form for spins that can tilt. On 60 random magnets with small cells, in the DFT code but with smearing, older PAW data and coarser k-meshes, the spin–orbit part in its multicollinear form, which we trust less, differed from the projected form's by a median of 21%, and had the other sign for 6."}, "notes": ["The anisotropy is for 0 K, and includes the dipolar energy. We haven't tested the orbital moments against measurements.", "The remaining notes are on the crystal's structure and ground state.", "Without a U, r²SCAN can turn an insulating sulfide or selenide with moments into a metal, as r²SCAN did GaV₄S₈ in our tests, though most such metals had no gap in HSE06 either.", "r²SCAN can give a metal moments that are too large, or that the real one lacks, and can choose the wrong order."], "caution": "The crystal's structure or ground state is in some doubt; see the notes after the results.", "structure": {"cell": {"a": 6.92, "c": 21.363}, "sites": [["Sr", "3a", 0, 0, 0], ["Mn", "3b", 0, 0, 0.5], ["Mn", "9d", 0.5, 0, 0.5], ["S", "6c", 0, 0, 0.2275], ["S", "18h", 0.1715, 0.8285, 0.5614]], "relaxed_in": "r²SCAN", "starting_structure": "a calculated one, made by putting other elements into a structure from the Materials Project or the Crystallography Open Database and relaxing it with the learned potential PET-OMat"}, "values": {"anisotropy_constant_MJ_per_m3": 0.05, "anisotropy_energy_meV_per_magnetic_atom": 0.023, "easy_axis": "c", "direction_is_clear_of_the_k_point_error": true, "spin_magnetisation_T": 0.19, "orbital_moments_μB": {"spins along c": {"Mn1": 0.003, "Mn2": 0.003}, "spins along a": {"Mn1": 0.002, "Mn2": 0.003}}}, "ground_state": {"method": "r²SCAN", "program": "dft", "energy_above_hull_meV_per_atom": 35, "magnetic_order": "ferrimagnetic", "kind_of_order_is_decided_in_this_method": false}, "notes_on_the_results": {"notes": ["In the calculated order, spins are opposed in all of the Mn1–Mn2 pairs at 3.46 Å and in none of the Mn2–Mn2 pairs at 3.46 Å. An element's sites are numbered as they come in the structure. The real crystal's pattern can be another.", "Spin–orbit coupling is added to the collinear state by second variation. In r²SCAN the spin moments within atomic spheres are Mn1 −3.89, Mn2 3.09, S1 −0.10, S2 −0.08 μB.", "The easy axis is c. Spins at right angles to it, along a, cost 0.0228 meV per magnetic atom more, so K = 0.050 MJ/m³, to within about 0.005 from the k-points and how they are summed.", "In meV per magnetic atom, the energy along a less that along c is made of +0.0117 from spin–orbit coupling in second variation with smearing, +0.0046 from removing the smearing and +0.0065 from the dipolar fields between the atoms (without a sample's shape). Half the change in each element's spin–orbit energy is Sr −0.0019, Mn −0.0077, S +0.0210. That splits what two elements cause together equally between them, and would add up to the first part if second order were exact.", "Orbital moments are means over a site's atoms, projected on orthogonalised (Löwdin) atomic orbitals, in second variation, and positive where parallel to the atom's spin.", "The anisotropy field 2|K|/M would be 0.65 T and the hardness 1.30, but no field, magnetic hardness or energy product is given as a value where μ₀M is under 0.2 T.", "The dipolar part is summed over the spin density of the run without spin–orbit coupling. It leaves out each atom's field on itself, taking an atom to be all the points that lie nearest to it. With touching spheres as the atoms, it would be +0.0074 meV per magnetic atom, in place of +0.0065.", "In its projected form, r²SCAN sees the spin density only along the direction that is being tested, so a tilt of the spins away from that direction has no exchange field. Symmetry lets the spins cant when they lie along some of these directions. The projected form leaves out the energy of that canting, which can exceed the whole anisotropy, and reverse its sign.", "The finest k-mesh has 1,568 points. The directions' energies are summed on it by tetrahedra, which have no smearing but converge more slowly with the k-mesh. The density, the spin and orbital moments and the elements' shares have a Gaussian smearing of 0.1 eV. The PAW data and the cutoff, of 528 eV, are the defaults of the DFT code.", "The remaining notes are on the crystal's structure and ground state.", "The magnetic order is undecided, since the lowest states are too close to rank with confidence.", "The Mn ions lie on a symmetry axis and, by a rough count from the net moment, may have their d level partly filled. Uniform strains that split it led to no clearly lower state, but no run started from a Jahn–Teller distortion that alternates from ion to ion. So r²SCAN could have missed a gap that needs such a distortion, or an order of the orbitals or charges."]}, "run_times": {"this_property": ["r²SCAN single point (13 atoms, 196 k-points, spin-polarised): 43 s on 4 vCPUs (Intel Xeon).", "NumPy and SciPy, dipolar sum over the spin density: 18 s on 4 vCPUs (Intel Xeon).", "r²SCAN single point with force-theorem magnetic anisotropy, continued from the converged state (13 atoms, 196 k-points, 1,568-point k-mesh for the non-self-consistent bands, spin-polarised): 6.3 min on 4 vCPUs (Intel Xeon).", "Together these used 29 vCPU-minutes."]}}